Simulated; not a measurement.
{"formula": "Ti2Fe5GaB2", "space_group": "P4/mbm", "property": "magnetic ground state among collinear orders", "method": {"name": "r²SCAN", "program": "dft", "known_error": "On metals of V to Ni other than oxides and halides in our tests, it told rightly whether a magnet has a net moment or is an antiferromagnet in 82 of 96, made strong magnets' net moments 14% too large on average, and gave moments to 13 of 22 that have no magnetic order. Its competing phases and elements may have used any of our builds. Put on one zero, their energies agreed within 0.13 meV per atom in nine of ten, but about one magnetic run in fifty ended in another state."}, "notes": ["The moments are spins alone, and a site's is that within a sphere whose radius is about 0.4 of its atom's shortest bond.", "A label such as Fe1 counts that element's sites, in the structure's order.", "Moments that are too large can reverse the polarisation's sign, as they do in iron.", "r²SCAN puts the magnetic metals Cr, Fe and Co too low in energy beside many of their compounds, so one that has been made can seem unstable, most of all where that element is among its competing phases.", "In our tests r²SCAN made most magnetic metals' net moments too large, a few by over half. A weak moment can be several times too large, and even a large one may not be real."], "caution": "Some of these results are doubtful; see the notes after them.", "structure": {"cell": {"a": 8.416, "c": 3.047}, "sites": [["Ti", "4g", 0.1746, 0.6746, 0], ["Fe", "2c", 0, 0.5, 0.5], ["Fe", "8j", 0.0689, 0.2185, 0.5], ["Ga", "2a", 0, 0, 0], ["B", "4g", 0.3785, 0.8785, 0]], "relaxed_in": "r²SCAN", "starting_structure": "a calculated one from the Alexandria database"}, "values": {"magnetic_order": "ferrimagnetic", "kind_of_order_is_decided_in_this_method": false, "net_moment_μB_per_formula_unit": 5.16, "magnetisation_T": 0.56, "site_moments_μB": {"Ti": -0.58, "Fe1": 1.13, "Fe2": 1.52, "Ga": -0.05, "B": -0.11}, "spin_polarisation_at_fermi_level_percent": -46, "list_of_orders": [{"order": "the ground state's order (spins opposed in none of the Fe1–Fe2 pairs at 2.44 Å, all of the Fe1–Ti pairs at 2.58 Å and all of the Fe2–Ti pairs at 2.67 Å)", "energy_meV_per_magnetic_atom": 0}, {"order": "spins opposed in half of the Fe1–Fe2 pairs at 2.44 Å, half of the Fe1–Ti pairs at 2.58 Å and all of the Fe2–Ti pairs at 2.67 Å", "energy_meV_per_magnetic_atom": 2.7}, {"order": "parallel spins on Fe2 with Fe1 opposed (0.5 μB on Ti)", "energy_meV_per_magnetic_atom": 4.4}, {"order": "spins opposed in all of the Fe1–Fe2 pairs at 2.44 Å (no moment on Ti)", "energy_meV_per_magnetic_atom": 70}]}, "ground_state": {"method": "r²SCAN", "program": "dft", "energy_above_hull_meV_per_atom": 156}, "notes_on_the_results": {"notes": ["By their coarse meshes of k-points, the list's energies can be several meV off.", "The polarisation is averaged over about 0.1 eV, and is negative since it favours the minority spin.", "The magnetic order is undecided, since the lowest states are too close to rank with confidence. One of them has a net moment of 4.7 μB per formula unit, and the values are for another.", "This is the lowest state found from 84 collinear starts. The list's distances and energies, per Fe, are from rougher runs with fewer k-points, on the structure relaxed from parallel spins. With the two compared states relaxed and with the full k-points, this state lies 18.9 meV per Fe below the state whose large Fe spins are parallel. The list leaves out further states, from +19.9 up."]}}